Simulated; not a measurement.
{"formula": "CaPdBi", "space_group": "F-43m", "property": "orbital make-up of the electronic states", "method": {"name": "r²SCAN+rVV10, with Löwdin's projections of the states", "program": "our DFT code", "known_error": "In our tests on 61 crystals, our DFT code and VASP agreed within 0.05 eV on a centre and 1 point on a share nine times in ten, but another choice of orbitals often changes a share by 10 to 60% of itself, and typically moves a centre by 0.1 eV, or by 0.3 for an early metal's d and 0.7 for a metal's p."}, "notes": ["Our DFT code projects the states on free atoms' orbitals, made orthogonal by Löwdin's method, and our own script averages over energy, so counts and shares are approximate.", "A shell's centre is the mean energy of the middle 80% of its filled states, over all its element's atoms, and its marks are the means around their 10% and 90% points. Its count includes its share of the bonds, so a formally empty shell has one too.", "Energies are from the Fermi level, and states are counted down to −12 eV, or −17 for Bi 6s and Bi 6p. A shell may have gaps between its marks, so its centre is a mean and needn't be a level. Weight in a distant band can pull a mark far out, and the centre too.", "Densities of states are of both spins, and are converged to about 5%, except beside narrow peaks and in dips. Those at the Fermi level are averaged over about 0.1 eV, so beside a steep edge they take in its tail.", "The rest of the states lies in shells that aren't named, such as most elements' outer s, or in no orbital, as between the atoms. Most metals' empty p shells aren't projected on, so their neighbours' counts and shares take in part of that weight.", "The empty d shell of Ca is projected on for the shares, and not for the counts.", "The d shell of Ca is wide enough to take in part of the neighbours' states, so its weight at the Fermi level can be too high.", "These states are calculated without spin–orbit coupling, which would split Bi 6p."], "caution": "The crystal's structure or ground state is in some doubt; see the notes after the results.", "structure": {"cell": {"a": 6.716}, "sites": [["Ca", "4a", 0, 0, 0], ["Pd", "4c", 0.25, 0.25, 0.25], ["Bi", "4b", 0.5, 0.5, 0.5]], "relaxed_in": "r²SCAN+rVV10", "starting_structure": "a calculated one from the Alexandria database"}, "values": {"filled_shells": {"Pd 4d": {"electrons_per_atom": 9.5, "centre_eV": -2.68, "lower_mark_eV": -3.5, "upper_mark_eV": -1.5}, "Bi 6s": {"electrons_per_atom": 1.8, "centre_eV": -10.7, "lower_mark_eV": -11.0, "upper_mark_eV": -7.3}, "Bi 6p": {"electrons_per_atom": 4.0, "centre_eV": -2.17, "lower_mark_eV": -3.9, "upper_mark_eV": -0.3}}, "states_at_the_fermi_level_per_eV_per_atom": 0.71, "mean_states_per_eV_per_atom_in_ranges_from_the_fermi_level": {"−1.5 to 0 eV": 0.72, "−0.3 to 0 eV": 0.76, "0 to 0.3 eV": 0.55, "0 to 1.5 eV": 0.22}, "shares_at_the_fermi_level_percent": {"Bi 6p": 50, "Pd 4d": 22, "Ca 3d": 21, "Bi 6s": 1, "the rest": 6}, "states_at_the_fermi_level_per_eV_per_atom_of_its_element": {"Ca 3d": 0.46, "Pd 4d": 0.47, "Bi 6s": 0.016, "Bi 6p": 1.07}}, "ground_state": {"method": "r²SCAN+rVV10", "program": "our DFT code", "energy_above_hull_meV_per_atom": 54, "magnetic_order": "none"}, "notes_on_the_results": {"notes": ["Within 1.5 eV of the Fermi level the density of states, per eV and atom and averaged over about 0.1 eV, is highest (0.89) at −0.75 eV. It stays above half of that from −1.53 to +0.23 eV, which reaches beyond those 1.5 eV. Within 1.5 eV of the Fermi level it is lowest (0.019) at the upper end of that range.", "The remaining notes are on the crystal's structure and ground state.", "The crystal lies 54 meV per atom above another structure of this formula, one from the Materials Project in space group Pnma.", "Spin–orbit coupling takes the ground state's density of states at the Fermi level from 0.71 to 0.57 per eV per atom."]}, "run_times": {"this_property": ["Our DFT code, r²SCAN+rVV10 single point with density of states, 2 runs (3 atoms, 9×9×9 k-mesh, 17×17×17 k-mesh for the density of states): 13 to 22 s each on 4 vCPUs (Intel Xeon).", "Of these, the runs added for the analysis of the shells (methods run: r²SCAN+rVV10) used 88 vCPU-seconds.", "Of these, the runs added for the analysis of the Fermi level (methods run: r²SCAN+rVV10) used 52 vCPU-seconds.", "A calculation may also rest on runs that weren't added for it."]}}